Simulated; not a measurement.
{"formula": "C15H16INO", "space_group": "P-1", "property": "electric field gradients and quadrupole couplings", "method": {"name": "r²SCAN+rVV10", "program": "dft", "known_error": "In our tests on 74 crystals, 83 quadrupole couplings of various elements lay typically 10% from the measured ones, and within 25% four times in five, though small ones can be far off."}, "notes": ["The gradients are for atoms at rest. Vzz is the tensor's principal value of largest size. A coupling is the size of eQVzz/h, for the isotope's tabulated quadrupole moment Q (Stone, IAEA, INDC(NDS)-0833, 2021). A site's number counts its element's sites in the structure's order.", "Spin–orbit coupling is left out, which can move the gradients at and beside I. In our tests it moved some heavy elements' by next to nothing, and Bi's in Bi₂Se₃ by over half.", "Our tests had no ²H, and no ¹⁴N in a molecule. Where water or a CH₃, NH₃ or NH₄ group turns, a measured coupling is an average, and can be far smaller.", "The remaining notes are on the crystal's structure and ground state.", "With spin–orbit coupling a gap in r²SCAN+rVV10 is usually too narrow, so it needn't be nearer the real one than the gap without."], "caution": "Some of these results are doubtful; see the notes after them.", "values": {"sites": {"C1": {"Vzz_1e21_V_per_m2": 3.89, "asymmetry": 0.21}, "C2": {"Vzz_1e21_V_per_m2": 3.11, "asymmetry": 0.09}, "C3": {"Vzz_1e21_V_per_m2": 2.1, "asymmetry": 0.31}, "C4": {"Vzz_1e21_V_per_m2": 1.73, "asymmetry": 0.94}, "C5": {"Vzz_1e21_V_per_m2": 4.94, "asymmetry": 0.08}, "C6": {"Vzz_1e21_V_per_m2": 2.2, "asymmetry": 0.38}, "C7": {"Vzz_1e21_V_per_m2": 3.01, "asymmetry": 0.34}, "C8": {"Vzz_1e21_V_per_m2": 3.15, "asymmetry": 0.19}, "C9": {"Vzz_1e21_V_per_m2": -3.08, "asymmetry": 0.47}, "C10": {"Vzz_1e21_V_per_m2": -3.68, "asymmetry": 0.56}, "C11": {"Vzz_1e21_V_per_m2": 2.9, "asymmetry": 0.2}, "C12": {"Vzz_1e21_V_per_m2": 3.85, "asymmetry": 0.08}, "C13": {"Vzz_1e21_V_per_m2": -3.64, "asymmetry": 0.08}, "C14": {"Vzz_1e21_V_per_m2": 2.29, "asymmetry": 0.36}, "C15": {"Vzz_1e21_V_per_m2": 4.17, "asymmetry": 0.14}, "H1": {"Vzz_1e21_V_per_m2": 2.78, "asymmetry": 0.09, "isotope": "2H", "quadrupole_coupling_size_MHz": 0.192, "highest_NQR_line_MHz": 0.148}, "H2": {"Vzz_1e21_V_per_m2": 2.86, "asymmetry": 0.08, "isotope": "2H", "quadrupole_coupling_size_MHz": 0.198, "highest_NQR_line_MHz": 0.152}, "H3": {"Vzz_1e21_V_per_m2": 2.67, "asymmetry": 0.11, "isotope": "2H", "quadrupole_coupling_size_MHz": 0.184, "highest_NQR_line_MHz": 0.143}, "H4": {"Vzz_1e21_V_per_m2": 2.67, "asymmetry": 0.09, "isotope": "2H", "quadrupole_coupling_size_MHz": 0.185, "highest_NQR_line_MHz": 0.143}, "H5": {"Vzz_1e21_V_per_m2": 2.89, "asymmetry": 0.12, "isotope": "2H", "quadrupole_coupling_size_MHz": 0.199, "highest_NQR_line_MHz": 0.156}, "H6": {"Vzz_1e21_V_per_m2": 2.88, "asymmetry": 0.1, "isotope": "2H", "quadrupole_coupling_size_MHz": 0.199, "highest_NQR_line_MHz": 0.154}, "H7": {"Vzz_1e21_V_per_m2": 2.56, "asymmetry": 0.11, "isotope": "2H", "quadrupole_coupling_size_MHz": 0.177, "highest_NQR_line_MHz": 0.138}, "H8": {"Vzz_1e21_V_per_m2": 2.7, "asymmetry": 0.09, "isotope": "2H", "quadrupole_coupling_size_MHz": 0.186, "highest_NQR_line_MHz": 0.144}, "H9": {"Vzz_1e21_V_per_m2": 2.71, "asymmetry": 0.06, "isotope": "2H", "quadrupole_coupling_size_MHz": 0.187, "highest_NQR_line_MHz": 0.143}, "H10": {"Vzz_1e21_V_per_m2": 2.9, "asymmetry": 0.08, "isotope": "2H", "quadrupole_coupling_size_MHz": 0.2, "highest_NQR_line_MHz": 0.154}, "H11": {"Vzz_1e21_V_per_m2": 2.89, "asymmetry": 0.06, "isotope": "2H", "quadrupole_coupling_size_MHz": 0.2, "highest_NQR_line_MHz": 0.153}, "H12": {"Vzz_1e21_V_per_m2": 2.62, "asymmetry": 0.11, "isotope": "2H", "quadrupole_coupling_size_MHz": 0.181, "highest_NQR_line_MHz": 0.14}, "H13": {"Vzz_1e21_V_per_m2": 2.75, "asymmetry": 0.09, "isotope": "2H", "quadrupole_coupling_size_MHz": 0.19, "highest_NQR_line_MHz": 0.147}, "H14": {"Vzz_1e21_V_per_m2": 2.57, "asymmetry": 0.07, "isotope": "2H", "quadrupole_coupling_size_MHz": 0.177, "highest_NQR_line_MHz": 0.136}, "H15": {"Vzz_1e21_V_per_m2": 2.87, "asymmetry": 0.03, "isotope": "2H", "quadrupole_coupling_size_MHz": 0.198, "highest_NQR_line_MHz": 0.15}, "H16": {"Vzz_1e21_V_per_m2": 2.8, "asymmetry": 0.06, "isotope": "2H", "quadrupole_coupling_size_MHz": 0.193, "highest_NQR_line_MHz": 0.148}, "O": {"Vzz_1e21_V_per_m2": 16.7, "asymmetry": 0.58, "isotope": "17O", "quadrupole_coupling_size_MHz": 10.3, "highest_NQR_line_MHz": 2.93}, "N": {"Vzz_1e21_V_per_m2": -3.17, "asymmetry": 0.2, "isotope": "14N", "quadrupole_coupling_size_MHz": 1.57, "highest_NQR_line_MHz": 1.26}, "I": {"Vzz_1e21_V_per_m2": 2.48, "asymmetry": 0.32, "Vzz_axis": "at 71° to the line to its nearest atom, an H", "isotope": "127I", "quadrupole_coupling_size_MHz": 41.3, "highest_NQR_line_MHz": 12.1}}}, "structure": {"cell": {"a": 7.239, "b": 8.272, "c": 11.809, "alpha": 89.82, "beta": 92.27, "gamma": 103.95}, "sites": [["C", "2i", -0.0126, 0.2373, 0.2226], ["C", "2i", 0.154, 0.6359, 0.6197], ["C", "2i", 0.1647, 0.7598, 0.7031], ["C", "2i", 0.1581, 0.3501, 0.223], ["C", "2i", 0.2094, 0.1229, 0.4914], ["C", "2i", 0.3043, 0.6393, 0.5513], ["C", "2i", 0.2975, 0.2142, 0.0696], ["C", "2i", 0.3338, 0.8857, 0.7136], ["C", "2i", 0.3116, 0.337, 0.1533], ["C", "2i", 0.3627, 0.5595, 0.8901], ["C", "2i", 0.3732, 0.6803, 0.9711], ["C", "2i", 0.4526, 0.2056, 0.0081], ["C", "2i", 0.4731, 0.7652, 0.5647], ["C", "2i", 0.4878, 0.8895, 0.6468], ["C", "2i", 0.4918, 0.414, 0.7481], ["H", "2i", 0.0399, 0.8687, 0.8349], ["H", "2i", 0.0284, 0.5339, 0.6101], ["H", "2i", 0.1195, 0.1533, 0.5559], ["H", "2i", 0.1455, 0.1286, 0.4066], ["H", "2i", 0.1828, 0.4553, 0.2804], ["H", "2i", 0.1625, 0.1261, 0.0537], ["H", "2i", 0.2329, 0.4653, 0.8695], ["H", "2i", 0.2309, -0.0019, 0.5058], ["H", "2i", 0.2486, 0.6843, 0.0181], ["H", "2i", 0.2975, 0.542, 0.489], ["H", "2i", 0.3433, 0.9838, 0.776], ["H", "2i", 0.3461, 0.339, 0.7506], ["H", "2i", 0.3832, 0.0128, 0.3401], ["H", "2i", 0.4067, 0.6615, 0.2312], ["H", "2i", 0.4392, 0.1105, 0.9433], ["H", "2i", 0.4843, 0.5356, 0.3366], ["O", "2i", 0.3865, 0.2456, 0.5042], ["N", "2i", 0.4845, 0.4493, 0.1694], ["I", "2i", 0.064, 0.8004, 0.2072]], "relaxed_in": "r²SCAN+rVV10", "starting_structure": "a measured one from the Crystallography Open Database"}, "ground_state": {"method": "r²SCAN+rVV10", "program": "dft", "energy_above_hull_meV_per_atom": 191, "magnetic_order": "none"}, "notes_on_the_results": {"notes": ["By Löwdin's projections, I's p orbital along the axis of Vzz holds 1.91 electrons, and the two across it 1.91 each on average. These counts move charge from anions to cations, so they compare only between sites with like neighbours, and to about 0.03 electron. In our tests an imbalance of under 0.2 electron followed the gradient poorly.", "Where the asymmetry is near 1, Vzz's sign and axis say little.", "The remaining notes are on the crystal's structure and ground state.", "Its volume ends 7% smaller than in the measured structure from which it began. The calculation leaves out thermal and zero-point expansion.", "In our tests on crystals of molecules, so narrow a gap in r²SCAN+rVV10 was typically 25 to 40% narrower than HSE06's, which may itself be too narrow."]}, "run_times": {"this_property": ["r²SCAN+rVV10 single point with electric field gradients (68 atoms, 60 k-points): 15 s on 16 vCPUs (AMD EPYC).", "r²SCAN+rVV10 single point (68 atoms, 60 k-points): 46 s on 16 vCPUs (AMD EPYC).", "Together these used 16 vCPU-minutes."]}}